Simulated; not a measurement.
{"formula": "Mn3GeC", "space_group": "I4/mcm", "property": "magnetic ground state among collinear orders", "method": {"name": "r²SCAN", "program": "dft", "known_error": "On metals of V to Ni other than oxides and halides in our tests, it told rightly whether a magnet has a net moment or is an antiferromagnet in 82 of 96, made strong magnets' net moments 14% too large on average, and gave moments to 13 of 22 that have no magnetic order."}, "notes": ["The moments are spins alone, and a site's is that within a sphere whose radius is about 0.4 of its atom's shortest bond.", "A label such as Mn1 counts that element's sites, in the structure's order.", "The polarisation is averaged over about 0.1 eV.", "Moments that are too large can reverse the polarisation's sign, as they do in iron.", "A real form can lie above another if it is made at high pressure or temperature. DFT can also misrank two forms, as r²SCAN puts rutile above anatase, and hcp Co above bcc.", "In our tests r²SCAN made most magnetic metals' net moments too large, a few by over half. A weak moment can be several times too large, and even a large one may not be real."], "caution": "Some of these results are doubtful; see the notes after them.", "structure": {"cell": {"a": 5.28, "c": 8.344}, "sites": [["Mn", "4a", 0, 0, 0.25], ["Mn", "8h", 0.1727, 0.6727, 0], ["Ge", "4b", 0, 0.5, 0.25], ["C", "4c", 0, 0, 0]], "relaxed_in": "r²SCAN", "starting_structure": "a measured one from the Crystallography Open Database"}, "values": {"magnetic_order": "ferrimagnetic", "kind_of_order_is_decided_in_this_method": true, "net_moment_μB_per_formula_unit": 1.06, "magnetisation_T": 0.21, "site_moments_μB": {"Mn1": -3.0, "Mn2": 2.0, "C": -0.1}, "spin_polarisation_at_fermi_level_percent": 30, "list_of_orders": [{"order": "the ground state's order (spins opposed in none of the Mn2–Mn2 pairs at 2.67 Å and all of the Mn1–Mn2 pairs at 2.87 Å)", "energy_meV_per_magnetic_atom": -55}, {"order": "spins opposed in half of the Mn2–Mn2 pairs at 2.67 Å and 3/4 of the Mn1–Mn2 pairs at 2.87 Å", "energy_meV_per_magnetic_atom": -22}, {"order": "spins opposed in none of the Mn2–Mn2 pairs at 2.67 Å and half of the Mn1–Mn2 pairs at 2.87 Å", "energy_meV_per_magnetic_atom": -18.8}, {"order": "parallel spins", "energy_meV_per_magnetic_atom": 0}, {"order": "spins opposed in all of the Mn2–Mn2 pairs at 2.67 Å and half of the Mn1–Mn2 pairs at 2.87 Å", "energy_meV_per_magnetic_atom": 7.6}]}, "ground_state": {"method": "r²SCAN", "program": "dft", "energy_above_hull_meV_per_atom": 37}, "notes_on_the_results": {"notes": ["By their coarse meshes of k-points, the list's energies can be several meV off.", "The crystal lies 37 meV per atom above another structure of this formula, one built by analogy with a form of V₃GeC, in space group Cmcm.", "Spins are parallel out to 2.76 Å, and opposed in all of the Mn1–Mn2 pairs at 2.86 Å and in none of the Mn1–Mn1 pairs at 3.73 Å.", "This is the lowest state found from 22 collinear starts. The list's distances and energies, per Mn, are from rougher runs with fewer k-points, on the structure relaxed from parallel spins. With the two compared states relaxed and with the full k-points, this state lies 64 meV per Mn below parallel spins. The list leaves out further states, from +1.6 up."]}}